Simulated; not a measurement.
{"subject": "a clean grain boundary", "material": "Cu (fcc)", "boundary": "Σ33 (714)[11-2] symmetric tilt boundary", "method": "Plane-wave PAW DFT in our DFT code, at 0 K, without vibrations or spin–orbit coupling. The cell is a periodic bicrystal of 108 atoms, with two equivalent boundaries about 12 Å apart. r²SCAN relaxed its atoms (to 0.01 eV/Å, from a shaken start in place of the program's test for saddles) and its third vector, with the other two held at r²SCAN's bulk lattice. The boundary's energy is the bicrystal's excess over the perfect crystal, on the same k-points in the plane. The work of separation is the energy to part one boundary into two faces in the same repeat, so it has no plastic work and no larger reconstruction. The faces are as the cut leaves them, and may keep part of the boundary. r²SCAN relaxed the faces on a coarser mesh, and their energy is on the bicrystal's. The values in PBEsol and RPBE are single points on r²SCAN's structures, scaled evenly to each method's own bulk volume. The bicrystal's mesh has 64 k-points, a Gaussian smearing of 0.15 eV is extrapolated to none, and the smooth cutoff's middle is 450 eV in r²SCAN, 450 eV in PBEsol and 450 eV in RPBE. The search for lower electronic states was on for these energies.", "search": "Potentials only proposed the structures. 576 trials, many with annealing, varied the grains' slide and the boundary's number of atoms, in repeats of up to 2 coincidence cells. Most ran on the learned potential NEP89, and the learned potential PET-MAD ranked the best. The first two searches, which were independent, ended on the same energy. r²SCAN relaxed 4 candidates, and this is the lowest that ended soundly, or the simplest within 0.003 J/m² plus 0.7% of it. The cut is the weakest that the potential found among 105 flat and wavy ones, with the two weakest compared in r²SCAN.", "lab_check": "This sort missed its lab check, of clean boundaries in metals. The median of three of our higher-energy boundaries stood for a polycrystal. The energies were measured hot, and ours are at 0 K. Works of separation are unchecked.", "our_tests": "These are of samples from all our crystals. Of 62 boundaries searched again, about three times as long and from other seeds, 4 fell by 3 to 5% in energy and no other by over 1%. In 30, grains 1.7 times as thick changed the energy by 1.3% on average (at most 6.5%), and the excess volume by 0.03 Å (10% of its mean). Relaxing 13 again, with no symmetry and the program's own tolerances and test for saddles, left 12 within 0.5%, while one grain of the other transformed. On six, VASP's r²SCAN was within 3% of our DFT code's in the work of separation, and in the energy within 4%, or 0.003 J/m² for a twin of 0.02.", "geometry": {"relation": "The upper grain is the lower one turned by 180° about the boundary's normal.", "disorientation_deg": 33.6, "lower_grain's_directions": {"x": "[11-2]", "y": "[-131]"}, "r²SCAN_lattice_constants_A": [3.576, 3.576, 3.576], "in_series": ["symmetric tilt about [11-2], at 117.0° (the tilt angle, which is 0° on (1-10))"]}, "boundary_energy_J_m2": {"r²SCAN": 0.901, "PBEsol": 0.942, "RPBE": 0.732}, "work_of_separation_J_m2": {"r²SCAN": 2.94, "PBEsol": 3.1, "RPBE": 2.06}, "agreement": "The methods agree on the sign of the boundary's energy, and span 23% of r²SCAN's value. The methods agree on the sign of the work of separation, and span 35% of r²SCAN's value.", "r²SCAN_form": {"about": "A bond joins atoms within 3.05 Å. An atom is disturbed if its nearest shells, of twelve or more atoms, lie, as a root mean square, over a tenth of the shortest bond from their places in either grain. A hole's radius is the distance from its middle to the nearest nucleus. Counts are for one boundary.", "excess_volume_A3_per_A2": 0.29, "repeat_in_coincidence_cells": 1, "repeat's_area_A2": 51.9, "the_boundary's_plane_is": "a mirror", "disturbed_atoms_per_nm2": 32.7, "net_bonds_missing_per_nm2": 13.5, "bonds_cut_in_separation_per_nm2": 57.8, "shortest_distances_A": {"bicrystal": {"Cu–Cu": 2.24}, "bulk": {"Cu–Cu": 2.53}}, "roomiest_hole's_radius_A": {"bicrystal": 2.1, "bulk": 1.79}}, "r²SCAN_sites": {"about": "The 12 most disturbed of the boundary's unlike sites, and then the bulk's.", "columns": ["element", "height_over_the_boundary_A", "in_each_repeat", "bonds", "shortest_bond_A", "mean_bond_A", "voronoi_volume_A3", "bader_charge_e"], "rows": [["Cu", 0.0, 1, 12, 2.57, 2.63, 13.1, 0.04], ["Cu", 0.0, 1, 10, 2.4, 2.48, 11.7, -0.06], ["Cu", 0.0, 1, 10, 2.35, 2.46, 11.3, -0.05], ["Cu", 0.0, 1, 12, 2.46, 2.7, 13.8, 0.08], ["Cu", 0.0, 1, 14, 2.46, 2.7, 13.0, 0.06], ["Cu", 1.12, 2, 10, 2.24, 2.47, 11.4, -0.06], ["Cu", 1.2, 2, 11, 2.4, 2.53, 12.0, -0.03], ["Cu", 1.17, 2, 11, 2.34, 2.5, 11.4, -0.04], ["Cu", 1.81, 2, 11, 2.42, 2.55, 12.4, 0.01], ["Cu", 1.48, 2, 12, 2.45, 2.62, 12.6, 0.03], ["Cu", 1.39, 2, 12, 2.44, 2.59, 12.3, 0.04], ["Cu", 2.29, 2, 12, 2.35, 2.54, 11.3, -0.02], ["Cu", "bulk", null, 12, 2.53, 2.53, 11.4, 0.0]]}, "r²SCAN_other_forms": [{"repeat_in_coincidence_cells": 1, "boundary_energy_J_m2": 0.961, "excess_volume_A3_per_A2": 0.33}, {"repeat_in_coincidence_cells": 2, "boundary_energy_J_m2": 0.963, "excess_volume_A3_per_A2": 0.29}], "r²SCAN_structure": {"about": "The relaxed bicrystal, in Cartesian Å. One boundary lies at z = 12.17, and the other at about 0.", "cell": [[4.379, 0.0, 0.0], [0.0, 11.859, 0.0], [0.0, 0.0, 24.348]], "atoms": ["Cu 3.48 6.81 0.00", "Cu 2.77 11.20 0.00", "Cu 2.20 3.78 0.00", "Cu 1.19 8.11 0.00", "Cu 0.52 0.58 0.00", "Cu 0.04 2.73 1.12", "Cu 0.65 10.26 1.17", "Cu 1.39 5.93 1.20", "Cu 2.27 1.60 1.39", "Cu 2.89 9.09 1.48", "Cu 3.63 4.91 1.81", "Cu 4.37 0.54 2.29", "Cu 0.65 8.05 2.34", "Cu 1.55 3.82 2.58", "Cu 2.22 11.30 2.72", "Cu 2.88 7.00 2.90", "Cu 3.66 2.74 3.35", "Cu 4.33 10.21 3.48", "Cu 0.71 5.92 3.63", "Cu 1.51 1.64 3.89", "Cu 2.16 9.14 4.02", "Cu 2.94 4.89 4.33", "Cu 3.64 0.54 4.62", "Cu 4.33 8.05 4.74", "Cu 0.78 3.80 5.01", "Cu 1.46 11.31 5.16", "Cu 2.16 6.99 5.39", "Cu 2.95 2.72 5.72", "Cu 3.61 10.22 5.86", "Cu 0.00 5.93 6.09", "Cu 0.77 1.64 6.31", "Cu 1.43 9.14 6.46", "Cu 2.22 4.87 6.79", "Cu 2.92 0.55 7.01", "Cu 3.60 8.06 7.16", "Cu 0.05 3.81 7.44", "Cu 0.73 11.32 7.56", "Cu 1.44 6.97 7.84", "Cu 2.22 2.72 8.15", "Cu 2.87 10.22 8.29", "Cu 3.67 5.94 8.54", "Cu 0.04 1.65 8.69", "Cu 0.71 9.12 8.82", "Cu 1.50 4.86 9.27", "Cu 2.16 0.56 9.45", "Cu 2.83 8.04 9.60", "Cu 3.73 3.81 9.84", "Cu 0.01 11.32 9.88", "Cu 0.75 6.94 10.36", "Cu 1.49 2.77 10.69", "Cu 2.11 10.26 10.79", "Cu 2.99 5.93 10.97", "Cu 3.73 1.60 11.00", "Cu 4.34 9.13 11.05", "Cu 0.90 5.05 12.17", "Cu 1.61 0.66 12.17", "Cu 2.18 8.08 12.17", "Cu 3.19 3.75 12.17", "Cu 3.86 11.28 12.17", "Cu 4.34 9.13 13.30", "Cu 3.73 1.60 13.35", "Cu 2.99 5.93 13.37", "Cu 2.11 10.26 13.56", "Cu 1.49 2.77 13.66", "Cu 0.75 6.94 13.99", "Cu 0.01 11.32 14.47", "Cu 3.73 3.81 14.51", "Cu 2.83 8.04 14.75", "Cu 2.16 0.56 14.90", "Cu 1.50 4.86 15.08", "Cu 0.71 9.12 15.53", "Cu 0.04 1.65 15.66", "Cu 3.67 5.94 15.81", "Cu 2.87 10.22 16.06", "Cu 2.22 2.72 16.19", "Cu 1.44 6.97 16.51", "Cu 0.73 11.32 16.79", "Cu 0.05 3.81 16.91", "Cu 3.60 8.06 17.19", "Cu 2.92 0.55 17.34", "Cu 2.22 4.87 17.56", "Cu 1.43 9.14 17.89", "Cu 0.77 1.64 18.04", "Cu 0.00 5.93 18.26", "Cu 3.61 10.22 18.48", "Cu 2.95 2.72 18.63", "Cu 2.16 6.99 18.96", "Cu 1.46 11.31 19.18", "Cu 0.78 3.80 19.33", "Cu 4.33 8.05 19.61", "Cu 3.64 0.54 19.73", "Cu 2.94 4.89 20.01", "Cu 2.16 9.14 20.33", "Cu 1.51 1.64 20.46", "Cu 0.71 5.92 20.71", "Cu 4.33 10.21 20.86", "Cu 3.66 2.74 21.00", "Cu 2.88 7.00 21.45", "Cu 2.22 11.30 21.63", "Cu 1.55 3.82 21.77", "Cu 0.65 8.05 22.01", "Cu 4.37 0.54 22.05", "Cu 3.63 4.91 22.54", "Cu 2.89 9.09 22.86", "Cu 2.27 1.60 22.96", "Cu 1.39 5.93 23.15", "Cu 0.65 10.26 23.18", "Cu 0.04 2.73 23.23"]}, "run_times": ["search for the boundary's low forms, on the learned potential NEP89 (in LAMMPS) and the learned potential PET-MAD, 2 runs: 444 to 478 s each on 16 vCPUs (AMD EPYC).", "r²SCAN relaxation of the bulk, in our DFT code (1 atoms): 13 s on 16 vCPUs (AMD EPYC).", "r²SCAN relaxation of one form of the boundary, with single points of it and of the perfect crystal, in our DFT code, 3 runs (106 to 108 atoms): 404 to 461 s each on 16 vCPUs (AMD EPYC).", "r²SCAN relaxation of one form of the boundary, with single points of it and of the perfect crystal, in our DFT code (220 atoms): 740 s on 32 vCPUs (Intel Xeon).", "r²SCAN single points of the bicrystal and the perfect crystal, in our DFT code, 3 runs (108 to 220 atoms): 734 to 1,865 s each on 32 vCPUs (AMD EPYC, Intel Xeon).", "search for the weakest cut, on the learned potential PET-MAD (108 atoms): 113 s on 16 vCPUs (AMD EPYC).", "r²SCAN relaxation and single point of the cleaved cell, in our DFT code, 2 runs (108 atoms): 863 to 912 s each on 32 vCPUs (AMD EPYC, Intel Xeon).", "PBEsol relaxation of the bulk, in our DFT code (1 atoms): 12 s on 16 vCPUs (AMD EPYC).", "PBEsol single points of the bicrystal and the perfect crystal, in our DFT code (108 atoms): 745 s on 16 vCPUs (AMD EPYC).", "PBEsol single point of the cleaved cell, in our DFT code (108 atoms): 480 s on 32 vCPUs (AMD EPYC).", "RPBE relaxation of the bulk, in our DFT code (1 atoms): 13 s on 16 vCPUs (AMD EPYC).", "RPBE single points of the bicrystal and the perfect crystal, in our DFT code (108 atoms): 822 s on 16 vCPUs (AMD EPYC).", "RPBE single point of the cleaved cell, in our DFT code (108 atoms): 520 s on 32 vCPUs (AMD EPYC)."]}